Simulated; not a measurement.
{"step": "Al(dmap)(CH3)* → Al(CH3)* + dmap*", "abbreviations": {"dmap": "1-dimethylamino-2-propoxide, C5H12NO"}, "face": "NiAl(100)", "about": "Part of a network of reactions for the thermal atomic layer deposition of NiAl on itself. The slab was cut from the crystal at rev-vdW-DF2's lattice (a = 2.881 Å), and is 8.6 Å thick, with its lowest 57% of atoms held and Al outermost. In rev-vdW-DF2 its surface energy is 26% above that of the lowest face that was tried, (110), at chemical potentials midway between those of the film's equilibria with its two neighbouring solids. In rev-vdW-DF2's tests of this slab with Cl, CO and an adatom, a finer k-mesh than the energies' moved an energy of adsorption by up to 0.02 eV (1.4%), a wider cell (where the site was the same) by 0.007 eV (0.4%), and more held layers by 0.03 eV (1.9%), where the percentages are of those energies' mean size.", "method": "Plane-wave PAW DFT in our DFT code. rev-vdW-DF2 made the structures and vibrations, from starts that learned potentials proposed, and r²SCAN+rVV10, optB88-vdW and RPBE are single points on those structures. optB88-vdW is close kin to rev-vdW-DF2, so their agreement shows little, and RPBE has no dispersion, so it binds large fragments too weakly. A star marks what is adsorbed. Each fragment is alone in its cell on a clean face, where a film that grows is crowded and rough. Energies are electronic, with no zero-point energy unless they say so. The slab is Al48Ni36, with its lowest 48 atoms held, in a cell of 1.00 nm² by 27.5 Å, with a dipole correction. Its k-mesh is 2×2 shifted for structures and 3×3 shifted for energies, which are extrapolated from a Gaussian smearing of 0.2 eV. Each energy had a search for lower electronic states. rev-vdW-DF2's also tested for a magnet, and the other methods have spin only where it found one. Wavenumbers are with the slab held still, so by the reduced mass the stretch of a bond to one of its atoms is too low, by up to about half where that atom is much the lighter. Reactants and products are each at their lowest found, and apart, from runs that aren't among those timed here. Atoms count as bonded within 1.22 times the sum of their covalent radii plus 0.1 Å, and hollows of different stacking aren't told apart.", "search": "The learned potential PET-MAD began 32 scans, and refined the lowest, which it also tried at 24 other places. Another learned potential climbed from 32 copies of the lowest tops. A second search began from a low pose of Al(dmap)(CH3)* that DFT had relaxed. DFT tried 4 of the lowest paths, and a lower one may exist. Moves between sites and conformers are taken to be faster than the step. One calculator jumped between all these structures, which is the likely cause of any warning on its trajectory's energy.", "known_errors": ["Against 15 barriers of small molecules on Ru, Rh, Ir and NiAl, derived from measurements (three are those of functionals that match molecular beams, one of them RPBE), the mean absolute error was 0.41 eV (46% of the mean size) in rev-vdW-DF2, 0.50 (55%) in r²SCAN+rVV10, 0.35 (39%) in optB88-vdW and 0.16 (18%) in RPBE. On average rev-vdW-DF2 put the 7 from the gas 0.56 eV (77%) too low, the 5 splittings on the surface 0.29 eV (31%) too low and the 3 recombinations 0.28 eV (22%) too high. In rev-vdW-DF2, 29 differences between them of over 0.2 eV (0.87 on average) were 58% off, and 86% had the right sign. So rev-vdW-DF2 missed our pass mark (0.2 eV and 25%, with differences under 50% off and 85% right in sign). RPBE met it. Trends between faces are barely tested. No measured case had a halogen, a precursor or a large ligand, or was on Mo or a silicide.", "In all 26 whole reactions that were checked against tabulated enthalpies (of metal halides, carbonyls and RuO₄), all four methods put the way from the gaseous precursor to the film too far uphill, by a mean 1.6 to 1.9 eV a molecule (47% to 57% of the mean size). Their spread doesn't show this error, and how it's shared among the steps is unknown.", "A random 162 steps were searched again on PET-MAD alone, about three times as hard and from another seed. In rev-vdW-DF2 its top was over 0.1 eV lower (about 14% of a typical barrier) in 24, and that much higher in 11. Only 10 of the lower ones were converged saddles that lead to the products, and those were at most 0.5 eV lower.", "As a test of the program alone, VASP made r²SCAN+rVV10 single points on the same structures for 1099 steps of smaller fragments without spin. Its barriers differed from our DFT code's by a mean 0.004 eV (0.6% of their mean size), and by at most 0.03."], "outcome": "The top is a saddle that was converged on DFT's forces, with a negative curvature along its mode. DFT relaxations from its two sides gave the structures before and after it. Those could stop at 0.05 eV/Å, so either may be a shelf and no true minimum. It's the highest point of a path of several stages, not all of which DFT followed.", "top_above_the_reactants_eV": {"r²SCAN+rVV10": 0.64, "RPBE": 0.59}, "reaction_energy_eV": {"r²SCAN+rVV10": -0.56, "optB88-vdW": -0.49, "RPBE": -0.56, "signs": "agree"}, "rates": {"about": "By transition-state theory, at kT/h over the highest in free energy of the top and the two sides, with no tunnelling, diffusion or count of equivalent paths. Where two fragments meet, a constant is per site, and is to be multiplied by both coverages. The adsorbate's atoms vibrate harmonically on a rigid slab, with imaginary modes and those under 50 cm⁻¹ raised to that, which understates the entropy of what is loosely bound.", "°C": [200, 300, 400], "forward": {"rev-vdW-DF2_zero_point_change_to_the_top_eV": -0.04, "rev-vdW-DF2_prefactor_over_the_top_at_300_°C_per_s": "5.9e+12", "log10_rate_constant_per_s": {"rev-vdW-DF2": [7.5, 8.5, 9.1], "r²SCAN+rVV10": [6.3, 7.5, 8.3], "optB88-vdW": [7.5, 8.5, 9.1], "RPBE": [6.8, 7.9, 8.7], "range": [1.2, 1.0, 0.8], "range_without_RPBE": [1.2, 1.0, 0.8]}}, "backward": {"rev-vdW-DF2_zero_point_change_to_the_top_eV": -0.01, "rev-vdW-DF2_prefactor_over_the_top_at_300_°C_per_s": "1.8e+12", "log10_rate_constant_per_s": {"rev-vdW-DF2": [1.2, 3.1, 4.5], "r²SCAN+rVV10": [-0.4, 1.8, 3.4], "optB88-vdW": [1.6, 3.4, 4.8], "RPBE": [0.2, 2.3, 3.8], "range": [2.0, 1.6, 1.4], "range_without_RPBE": [2.0, 1.6, 1.4]}}}, "in_rev-vdW-DF2": {"apart": {"Al(dmap)(CH3)*": "Al to 2 Al; O to 1 Al", "Al(CH3)*": "Al to 4 Al", "dmap*": "O to 2 Al; N to 1 Al"}, "along_the_path": {"before": {"eV_against_the_top_on_the_structures_mesh": -0.25, "parting_Al1–O12_Å": 1.95, "bonded": "Al to 3 Al; O to 1 Al"}, "top": {"eV_against_the_top_on_the_structures_mesh": 0.0, "parting_Al1–O12_Å": 2.63, "bonded": "Al to 2 Al; O to 1 Al; N to 1 Al"}, "after": {"eV_against_the_top_on_the_structures_mesh": -0.86, "parting_Al1–O12_Å": 4.47, "bonded": "Al to 4 Al; O to 1 Al; N to 1 Al"}}, "at_the_top": {"bonds_to_the_slab_Å": {"Al1–Al(s)": [2.49, 2.61], "O12–Al(s)": [1.8], "N16–Al(s)": [2.39]}, "own_bonds_Å": {"Al1–C2": 1.98, "C6–C10": 1.52, "C10–O12": 1.42, "C10–C13": 1.52, "C13–N16": 1.5, "N16–C17": 1.48, "N16–C21": 1.48}, "bader_charge_e": "not given, as its basins were doubtful", "work_function_eV": {"clean": 4.22, "with_it": 3.27}, "largest_move_of_a_slab_atom_Å": 0.24, "wavenumbers_cm-1": "126i 62 70 72 86 100 122 135 147 156 176 203 209 239 246 273 290 311 327 418 441 484 519 574 598 623 641 820 871 897 939 978 990 1052 1073 1078 1111 1150 1159 1166 1207 1264 1287 1319 1349 1360 1376 1396 1399 1404 1418 1419 1430 1433 1438 1443 1445 2807 2893 2895 2904 2923 2937 2960 2966 2979 2996 2999 3001 3004 3009 3015", "structure_Å": "Al1 0.00 0.00 2.09; C2 -0.04 0.50 4.01; H3 0.45 -0.22 4.69; H4 -1.07 0.65 4.35; H5 0.49 1.46 4.10; C6 -3.15 -2.01 3.95; H7 -3.40 -2.74 4.73; H8 -4.09 -1.67 3.48; H9 -2.67 -1.14 4.41; C10 -2.25 -2.62 2.88; H11 -2.76 -3.52 2.46; O12 -2.01 -1.68 1.84; C13 -0.90 -3.01 3.45; H14 -0.31 -2.09 3.59; H15 -1.00 -3.49 4.44; N16 -0.10 -3.93 2.58; C17 -0.57 -5.31 2.86; H18 -0.45 -5.54 3.94; H19 0.02 -6.03 2.27; H20 -1.63 -5.41 2.59; C21 1.31 -3.85 3.04; H22 1.36 -4.02 4.13; H23 1.91 -4.62 2.54; H24 1.72 -2.86 2.79; Al(s) -1.02 0.62 -0.10; Al(s) 1.39 -1.06 0.15; Al(s) -2.52 -1.81 0.12; Al(s) -0.13 -3.51 0.23"}}, "run_times": ["a search for a fragment's poses with the learned potential PET-MAD (108 atoms): 725 s on 16 vCPUs (Intel Xeon).", "a search for a step's saddles with the learned potential PET-MAD, 2 runs (108 atoms): 1,989 to 3,254 s each on 16 vCPUs (Intel Xeon).", "rev-vdW-DF2 search for a saddle and its ends in our DFT code, with the learned potential PET-MAD choosing the steps, 3 runs (108 atoms): 757 to 4,148 s each on 16 vCPUs (Intel Xeon).", "rev-vdW-DF2 relaxation of a slab in our DFT code (84 atoms): 53 s on 16 vCPUs (Intel Xeon).", "rev-vdW-DF2 single point on a slab in our DFT code, with a search for lower electronic states, 3 runs (84 to 108 atoms): 37 to 256 s each on 16 vCPUs (AMD EPYC, Intel Xeon).", "r²SCAN+rVV10 single point on a slab in our DFT code, with a search for lower electronic states, 2 runs (84 to 108 atoms): 130 to 175 s each on 16 vCPUs (AMD EPYC, Intel Xeon).", "optB88-vdW single point on a slab in our DFT code, with a search for lower electronic states, 2 runs (84 to 108 atoms): 43 to 73 s each on 16 vCPUs (AMD EPYC, Intel Xeon).", "RPBE single point on a slab in our DFT code, with a search for lower electronic states, 2 runs (84 to 108 atoms): 44 to 64 s each on 16 vCPUs (Intel Xeon).", "searches for saddles and their ends with a learned potential, and not DFT (108 atoms): 26 s on one shared H100.", "rev-vdW-DF2 force constants of an adsorbate by finite differences in our DFT code, 4 runs (108 atoms): 424 to 513 s each on 16 vCPUs (AMD EPYC)."]}